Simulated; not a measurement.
{"formula": "MgMoTeO6", "space_group": "P2_12_12", "property": "point defect", "of": {"defect": "Li on Mg's site"}, "method": {"name": "HSE06 supercell at one k-point, with the atoms held where r²SCAN+rVV10 left them after a search in PBEsol, and corrected for its size", "program": "VASP 6.6.1, with our DFT code for the band gap and the permittivities, and pydefect 0.10.1 for the correction", "known_error": "Only two deep acceptors' levels were checked, which were 0.06 and 0.13 eV deeper than measured."}, "notes": ["Charges from +1 to −1 were calculated, in a supercell of 72 atoms whose images lie 10.3 Å apart. There, at one mean-value k-point, away from Γ, VASP relaxed nine defect structures with PBEsol, and then, with r²SCAN+rVV10, the best at each charge that the defect held. A relaxation stops, often at its first step in the second functional, once it is predicted to gain under 4 meV more in the first or 8 meV in the second, and that gain is counted. One that runs out of steps may have up to 50 meV left. The size correction (after Kumagai and Oba) uses a static permittivity of 6 to 21 by axis.", "This Li has no valence electron left to give once the defect's charge is −1, so at +1 the further holes are on the host's atoms. Only the nearest neighbours are listed, so longer bonds may be left out.", "In such a compound of Mo, HSE06's gap may be too wide as well as too narrow, and the levels' depths err with it.", "The remaining notes are on the crystal's structure and ground state.", "In a wide-gap oxide of Ti, V, Nb, Ta, Mo or W, the gap in r²SCAN+rVV10 is typically 0 to 15% below the measured edge of absorption, by our tests."], "caution": "Some of these results are doubtful; see the notes after them.", "structure": {"cell": {"a": 5.02, "b": 5.255, "c": 8.816}, "sites": [["Mg", "2a", 0, 0, 0.0317], ["Mo", "2b", 0, 0.5, 0.6889], ["Te", "2b", 0, 0.5, 0.2465], ["O", "4c", 0.1492, 0.2831, 0.5721], ["O", "4c", 0.2233, 0.671, 0.1065], ["O", "4c", 0.2346, 0.1733, 0.2068]], "relaxed_in": "r²SCAN+rVV10", "starting_structure": "a measured one from the Crystallography Open Database"}, "values": {"host_band_gap_eV": 4.19, "stable_charges": null, "transition_levels": [{"charges": "+1/-1", "above_valence_band_eV": null, "below_conduction_band_eV": null}]}, "ground_state": {"method": "r²SCAN+rVV10", "program": "our DFT code", "energy_above_hull_meV_per_atom": 11, "magnetic_order": "none"}, "notes_on_the_results": {"notes": ["VASP then ran HSE06 on four of the defect's structures and on the perfect cell, with the atoms held. Those are the states that were stable in r²SCAN or might become so, and the hybrid hasn't tested any other charge. The valence-band top is the perfect cell's highest level, moved by r²SCAN's step from its k-point to the true top, and the gap of 4.2 eV is HSE06's by our DFT code. These values leave out spin–orbit coupling, which narrows the ground state's gap by 0.03 eV.", "The study in r²SCAN has these doubts. At a charge of +1, but for the move of the valence-band top to HSE06's, holes are bound hardly more deeply than in the perfect crystal, if at all, and may lie on the host. So that charge isn't counted. Whether a charge more positive than −1 is stable isn't known, since that turns on an energy that this method can't give. The hybrid ran only on its structures, so a level beside a charge of +1 isn't settled here either.", "As the Fermi level rises through the gap, the defect's charge seems to go from +1 to −1. (+1/−1) isn't settled, and came out 1.20 eV above the valence-band top and 2.99 eV below the conduction-band bottom. It takes more than one electron at once (negative U), and there the charge 0 lies 0.58 eV higher.", "Counting from the valence-band top, the study from r²SCAN+rVV10's energies, in the same gap, has (+1/−1) at 1.15 eV. Not all of that study's levels are settled.", "At a charge of −1, it has 6 O at 2.08 to 2.27 Å, where Mg had 6 O at 2.05 to 2.16 Å. At a charge of +1, it has 5 O at 1.97 to 2.37 Å, where Mg had 6 O at 2.05 to 2.16 Å (of which 1 O is now 2.49 Å away), and 3 O atoms have moved 0.7 to 0.9 Å off their sites.", "At a charge of +1, HSE06 leaves a force of 0.7 eV/Å, net of any in the perfect cell, on an atom, so that state might gain up to some tenths of an eV by relaxing.", "At a charge of +1 at least one starting structure didn't settle, or rearranged the whole cell, and is left out."]}, "run_times": {"this_property": ["Our DFT code, r²SCAN single point, 2 runs (18 atoms): 19 s (48 k-points) and 27 s (150 k-points) on 4 vCPUs (AMD EPYC).", "Our DFT code, r²SCAN single point with band energies (18 atoms, 48 k-points, bands at 72 k-points): 12 s on 16 vCPUs (AMD EPYC).", "Our DFT code, r²SCAN single point with band energies, 3 runs (18 atoms): from 19 s (48 k-points, bands at 27 k-points) to 22 s (72 k-points, bands at 4 k-points) on 4 vCPUs (AMD EPYC), summing to 63 s.", "Our DFT code, HSE06 single point with band energies (18 atoms, 24 k-points, bands at 6 k-points): 81 s on 16 vCPUs (AMD EPYC).", "Our DFT code, r²SCAN DFPT Γ-point phonons, permittivity and Born charges with their ground state (18 atoms, 48 k-points, further k-points of its own for the field's response): 58 s on 16 vCPUs (AMD EPYC).", "pydefect, finite-size charge corrections, 16 runs: 2 to 3 s each on 4 vCPUs (AMD EPYC), summing to 40 s.", "Its runs, timed or not, include those on the perfect crystal, and the semilocal search for the defect's structures."]}}